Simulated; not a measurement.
{"formula": "MnF3", "space_group": "Pbam", "property": "magnetic ordering temperature, exchange couplings and magnons", "method": {"name": "r²SCAN+U (U = 1.7 eV on Mn) fit to collinear orders' energies, with a classical Monte Carlo", "program": "The DFT code and UppASD 6.0.2", "known_error": "On oxides and fluorides with a U it was mostly too low, and came within a quarter of the measured ordering temperature for 7 of 9 in our first test but only 1 of 11 in a second, where it gave 0.1 to 2 times the measured one, and it was far too high for a ferromagnetic iodide."}, "notes": ["The couplings are from the energies of collinear orders, with the relaxed crystal held. 27 runs were made, in cells of up to 32 atoms. The k-meshes have 48 to 160 points.", "The Curie–Weiss temperature is much rougher than an ordering temperature, and can have the wrong sign where couplings compete.", "A coupling's neighbours are the number of such pairs that an atom of its first site has, on average.", "With the same couplings, quantum spins S would have mean-field and Curie–Weiss temperatures (S + 1)/S times as large as these classical ones.", "With a U the couplings and magnons may still be too strong. Classical spins order too low, which can hide that in the temperature.", "The remaining notes are on the crystal's structure and ground state.", "In our tests on five chlorides and bromides, the gap in r²SCAN with a U was up to 1.5 eV too narrow. We have tested no fluoride, whose gap may be several eV too narrow.", "r²SCAN+U can choose the wrong magnetic order, or give one to a crystal that really has none."], "caution": "Some of these results are doubtful; see the notes after them.", "structure": {"cell": {"a": 5.32, "b": 5.488, "c": 3.824}, "sites": [["Mn", "2a", 0, 0, 0], ["F", "2b", 0, 0, 0.5], ["F", "4g", 0.2172, 0.311, 0]], "relaxed_in": "r²SCAN+U (U = 1.7 eV on Mn)", "starting_structure": "a calculated one from the Materials Project"}, "values": {"curie_temperature_K": 208, "mean_field_temperature_K": 319, "curie_weiss_temperature_K": 319, "model_keeps_the_order": true, "magnon_bandwidth_meV": 88, "spin_wave_stiffness_meV_Å2": 77, "exchange_stiffness_pJ_per_m": 2.2, "mean_spins_with_what_they_induce_μB": {"Mn": 4.0}, "chief_couplings": [{"pair": "Mn–Mn", "distance_Å": 3.82, "neighbours": 4, "J_meV": 18.4}, {"pair": "Mn–Mn", "distance_Å": 3.82, "neighbours": 2, "J_meV": 7.3}, {"pair": "Mn–Mn", "distance_Å": 5.32, "neighbours": 2, "J_meV": 0.45}, {"pair": "Mn–Mn", "distance_Å": 5.41, "neighbours": 8, "J_meV": -0.47}, {"pair": "Mn–Mn", "distance_Å": 5.49, "neighbours": 2, "J_meV": 0.45}, {"pair": "Mn–Mn", "distance_Å": 7.64, "neighbours": 2, "J_meV": -1.9}]}, "measured": ["Measured on MnF3 (C2/c): Curie-Weiss temperature 8 K (Curie-Weiss fit above about 50 K, magnetic susceptibility).", "Measured on MnF3 (C2/c): Curie-Weiss temperature 8 K (Curie-Weiss fit 90 to 290 K, magnetic susceptibility)."], "ground_state": {"method": "r²SCAN+U", "program": "dft", "energy_above_hull_meV_per_atom": 13, "magnetic_order": "ferromagnetic"}, "notes_on_the_results": {"notes": ["They are fitted to E = −Σ J e·e over pairs of unit vectors, so a positive J favours parallel spins. There are 10 couplings, out to 7.6 Å, which take in those of longer bonds. Of the couplings, 4 are too small to tell from none, and taken as none. The fit misses the energies by 0.51 meV per spin, where those energies span 89 meV per spin. With only 7 of the couplings it misses by 1.4, so the others may be standing in for something else, and the results are rough.", "All of one atom's couplings add up to: Mn +82.6 meV.", "In the model this order is stable against every small turn, so no spiral, canting or other order lies lower.", "The magnons are from linear spin-wave theory without anisotropy. Their stiffness is the geometric mean of three principal values that run from 40 to 110 meV Å².", "The remaining notes are on the crystal's structure and ground state.", "The crystal lies 13 meV per atom above another structure of this formula, a measured one (COD 2310706) in space group C2/c.", "The gap depends on the magnetic order: on the k-points of the final runs in r²SCAN+U, an order with opposed spins at +10.6 meV per Mn has a gap about 1.4 eV wider than the given order's."]}, "run_times": {"this_property": ["r²SCAN+U single point, 12 runs (spin-polarised): from 9 s (16 atoms, 80 k-points) to 52 s (32 atoms, 48 k-points) on 16 vCPUs (AMD EPYC), summing to 4.7 min.", "r²SCAN+U single point, 15 runs (spin-polarised): from 11 s (8 atoms, 160 k-points) to 29 s (16 atoms, 90 k-points) on 4 vCPUs (AMD EPYC), summing to 5.5 min.", "UppASD, classical Heisenberg Monte Carlo temperature scan with the model's ground state and spin waves (2 spins and 20 couplings per cell, supercells of some thousands of spins): 20 s on 16 vCPUs (AMD EPYC).", "Together these used 1.7 vCPU-hours."]}}